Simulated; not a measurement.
{"formula": "C18H13ClN2O2", "space_group": "P-1", "property": "orbital make-up of the electronic states", "method": {"name": "r²SCAN+rVV10, with Löwdin's projections of the states", "program": "our DFT code", "known_error": "In our tests on 61 crystals, our DFT code and VASP agreed within 0.05 eV on a centre and 1 point on a share nine times in ten, but another choice of orbitals often changes a share by 10 to 60% of itself, and typically moves a centre by 0.1 eV, or by 0.3 for an early metal's d and 0.7 for a metal's p."}, "notes": ["Our DFT code projects the states on free atoms' orbitals, made orthogonal by Löwdin's method, and our own script averages over energy, so counts and shares are approximate.", "A shell's centre is the mean energy of the middle 80% of its filled states, over all its element's atoms, and its marks are the means around their 10% and 90% points. Its count includes its share of the bonds, so a formally empty shell has one too.", "Energies are from the valence-band top, and states are counted down to −12 eV. A shell may have gaps between its marks, so its centre is a mean and needn't be a level. Weight in a distant band can pull a mark far out, and the centre too.", "The shares of the highest filled and the lowest empty state are means over any states that are degenerate with them. Those within 0.3 eV can differ, since a flatter band nearby can outweigh that state.", "The rest of the states lies in shells that aren't named, such as most elements' outer s, or in no orbital, as between the atoms."], "caution": "Some of these results are doubtful; see the notes after them.", "structure": {"cell": {"a": 8.578, "b": 9.059, "c": 9.286, "alpha": 80.34, "beta": 89.93, "gamma": 76.97}, "sites": [["C", "2i", 0.0202, 0.2317, 0.3468], ["C", "2i", 0.0431, 0.4845, 0.7222], ["C", "2i", 0.048, 0.3659, 0.2652], ["C", "2i", 0.1024, 0.6461, 0.0867], ["C", "2i", 0.1236, 0.227, 0.7706], ["C", "2i", 0.1133, 0.0889, 0.3276], ["C", "2i", 0.1487, 0.0708, 0.8237], ["C", "2i", 0.1695, 0.3595, 0.1611], ["C", "2i", 0.1972, 0.4938, 0.0729], ["C", "2i", 0.2139, 0.2851, 0.6582], ["C", "2i", 0.233, 0.0795, 0.2282], ["C", "2i", 0.264, 0.2136, 0.1433], ["C", "2i", 0.269, 0.9754, 0.7601], ["C", "2i", 0.3139, 0.4829, 0.9693], ["C", "2i", 0.3347, 0.1901, 0.595], ["C", "2i", 0.3603, 0.0337, 0.6489], ["C", "2i", 0.3844, 0.2081, 0.0396], ["C", "2i", 0.4084, 0.3395, 0.9531], ["H", "2i", 0.0739, 0.762, 0.5745], ["H", "2i", 0.0795, 0.0251, 0.9095], ["H", "2i", 0.0917, 0.9839, 0.3904], ["H", "2i", 0.2019, 0.5191, 0.5512], ["H", "2i", 0.2931, 0.8524, 0.7976], ["H", "2i", 0.3036, 0.9674, 0.2146], ["H", "2i", 0.3323, 0.5857, 0.8996], ["H", "2i", 0.4032, 0.2367, 0.5078], ["H", "2i", 0.4064, 0.6553, 0.5945], ["H", "2i", 0.4529, 0.9528, 0.6048], ["H", "2i", 0.4581, 0.0969, 0.0287], ["H", "2i", 0.4486, 0.454, 0.3235], ["H", "2i", 0.4998, 0.3329, 0.872], ["O", "2i", 0.1175, 0.7674, 0.017], ["O", "2i", 0.4711, 0.6391, 0.6845], ["N", "2i", 0.0191, 0.355, 0.8094], ["N", "2i", 0.1593, 0.4437, 0.6313], ["Cl", "2i", 0.2815, 0.6609, 0.3881]], "relaxed_in": "r²SCAN+rVV10", "starting_structure": "a measured one from the Crystallography Open Database"}, "values": {"filled_shells": {"C 2p": {"electrons_per_atom": 2.7, "centre_eV": -4.99, "lower_mark_eV": -9.7, "upper_mark_eV": -1.1}, "H 1s": {"electrons_per_atom": 0.6, "centre_eV": -5.82, "lower_mark_eV": -9.6, "upper_mark_eV": -3.2}, "O 2p": {"electrons_per_atom": 4.8, "centre_eV": -3.37, "lower_mark_eV": -6.8, "upper_mark_eV": -1.0}, "N 2p": {"electrons_per_atom": 3.2, "centre_eV": -6.39, "lower_mark_eV": -10.3, "upper_mark_eV": -1.9}, "Cl 3p": {"electrons_per_atom": 5.7, "centre_eV": -0.91, "lower_mark_eV": -1.6, "upper_mark_eV": -0.7}}, "shares_within_0.3_eV_of_the_valence_band_top_percent": {"C 2p": 86, "N 2p": 7, "O 2p": 4, "Cl 3p": 2, "the rest": 1}, "shares_within_0.3_eV_of_the_conduction_band_bottom_percent": {"C 2p": 82, "O 2p": 8, "N 2p": 7, "the rest": 2}, "shares_of_the_highest_filled_state_percent": {"C 2p": 86, "N 2p": 7, "O 2p": 6, "Cl 3p": 1, "the rest": 1}, "shares_of_the_lowest_empty_state_percent": {"C 2p": 82, "N 2p": 8, "O 2p": 7, "the rest": 2}}, "ground_state": {"method": "r²SCAN+rVV10", "program": "our DFT code", "energy_above_hull_meV_per_atom": 179, "magnetic_order": "none"}, "notes_on_the_results": {"notes": ["What a shell has below the lowest energy that is counted, as in the 2s bands of N, O and F, is left out, so its count can be short. That limit may run through a band here, so the marks and centres of N 2p may depend on it.", "The remaining notes are on the crystal's structure and ground state.", "In our tests on crystals of molecules, so narrow a gap in r²SCAN+rVV10 was typically 25 to 40% narrower than HSE06's, which may itself be too narrow."]}, "run_times": {"this_property": ["Our DFT code, r²SCAN+rVV10 single point with density of states (72 atoms, 3×3×3 k-mesh, 294-point k-mesh for the density of states): 2.7 min on 16 vCPUs (AMD EPYC)."]}}